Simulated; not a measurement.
{"formula": "CsGdHgSe3", "space_group": "Cmcm", "property": "lattice thermal conductivity", "of": {"temperature_K": 300}, "method": {"name": "the phonons' Boltzmann equation with three-phonon, four-phonon and isotope scattering but none by spins, and wave-like tunnelling between branches, on forces from r²SCAN+rVV10", "program": "The DFT code, phono3py 4.13 and FourPhonon 1.3, with our own scripts for the force constants", "known_error": "In our test of r²SCAN near 300 K on 44 crystals that are bonded in three dimensions, it lay typically 13% above single crystals' measured values and 50% above polycrystals', and one in ten was off by a factor of 2. None of those was a metal or a magnet, or held hydrogen."}, "notes": ["The conductivity is a mean over directions, for the perfect lattice as it is at 0 K, whether or not that survives to this temperature.", "The force constants were fitted to the forces in 58 randomly displaced supercells, with Born charges found by perturbation theory with PBEsol, on the crystal as relaxed in that.", "The strongest bonds set the cubic forces' share, which says little of a loosely held atom.", "The carriers' medians are weighted by the heat that each mode carries, and that of the free path needn't be the product of the other two. These medians follow whichever modes still carry the heat, so more scattering can raise them.", "The carriers' speed along a direction is only its part that way, and the figures that name no direction are of the mean.", "Branches are counted from the lowest at each wavevector.", "The phonons' mesh has 750 wavevectors, and a listed mode's share of the heat is that of all its equivalent wavevectors together. The modes nearest Γ also stand for the longer waves that the mesh misses, so their shares, and those of the lowest frequencies, depend on the mesh. The four-phonon rates are sampled at random, so the lifetime and share of a mode that is scattered mostly that way can be far off.", "Tunnelling between branches is in the conductivity, and is left out of the shares of the heat and of the medians.", "An element's sites are numbered in the order in which the structure lists them.", "The heat capacity and the diffusivity too are the vibrations' alone.", "Wavevectors q are in the reciprocal axes of the conventional cell. After ≡ comes the shortest equivalent one.", "The values leave out spin–orbit coupling.", "The remaining notes are on the crystal's structure and ground state.", "The gap in r²SCAN+rVV10 is typically 20 to 30% too narrow, by our tests.", "r²SCAN+rVV10 can choose the wrong magnetic order, or give one to a crystal that really has none."], "values": {"conductivity_W_per_m_K": 1.0, "conductivity_by_axis_W_per_m_K": {"a": 1.5, "b": 0.49, "c": 1.1}, "isotopically_pure_conductivity_W_per_m_K": 1.0, "conductivity_in_100_nm_grains_W_per_m_K": 0.81, "conductivity_by_axis_within_one_100_nm_grain_W_per_m_K": {"a": 1.1, "b": 0.37, "c": 0.91}, "frequency_below_which_heat_is_carried_in_100_nm_grains_cm-1": {"50%": 36, "90%": 89}, "percent_of_heat_by_the_lowest_three_branches_in_100_nm_grains": 47, "lattice_thermal_diffusivity_mm2_per_s": 0.8, "isochoric_heat_capacity_MJ_per_m3_K": 1.29, "heat_carriers": {"median_free_path_nm": 12, "median_speed_km_per_s": 1.4, "median_lifetime_ps": 10, "percent_of_heat_capacity_that_carries_half_the_heat": 1.7}, "heat_carriers_along_the_best_direction": {"median_speed_km_per_s": 1.2, "median_lifetime_ps": 8.6, "percent_of_heat_capacity_that_carries_half_the_heat": 1.5}, "heat_carriers_along_the_worst_direction": {"median_speed_km_per_s": 0.93, "median_lifetime_ps": 18, "percent_of_heat_capacity_that_carries_half_the_heat": 0.3}, "frequency_below_which_heat_is_carried_cm-1": {"50%": 29, "90%": 81}, "percent_of_heat_by_frequency_cm-1": {"0 to 20": 28, "20 to 40": 36, "40 to 60": 16, "60 to 80": 9, "80 to 100": 6, "100 to 120": 1, "over 120": 5}, "percent_of_heat_by_branch": {"1": 14, "2": 20, "3": 23, "4": 5, "5": 3, "6": 2, "7 to 36": 33}, "modes_that_carry_the_most_heat": [{"branch": 3, "at": "q = (1/15, 0, 0)", "equivalent_wavevectors": 2, "frequency_cm-1": 16, "speed_km_per_s": 2.9, "lifetime_ps": 90, "percent_of_heat": 4.4}, {"branch": 3, "at": "q = (0, 0, 1/5)", "equivalent_wavevectors": 2, "frequency_cm-1": 20, "speed_km_per_s": 3.1, "lifetime_ps": 34, "percent_of_heat": 2.3}, {"branch": 3, "at": "q = (1/15, 0, 1/5)", "equivalent_wavevectors": 4, "frequency_cm-1": 24, "speed_km_per_s": 2.8, "lifetime_ps": 26, "percent_of_heat": 2.1}, {"branch": 2, "at": "q = (1/15, 0, 0)", "equivalent_wavevectors": 2, "frequency_cm-1": 9, "speed_km_per_s": 1.7, "lifetime_ps": 120, "percent_of_heat": 2.1}, {"branch": 3, "at": "q = (1/15, 1/5, 1/5)", "equivalent_wavevectors": 8, "frequency_cm-1": 25, "speed_km_per_s": 2.7, "lifetime_ps": 16, "percent_of_heat": 2.1}, {"branch": 3, "at": "q = (0, 1/5, 0)", "equivalent_wavevectors": 2, "frequency_cm-1": 10, "speed_km_per_s": 2.3, "lifetime_ps": 74, "percent_of_heat": 1.7}, {"branch": 3, "at": "q = (0, 1/5, 1/5)", "equivalent_wavevectors": 4, "frequency_cm-1": 22, "speed_km_per_s": 3.0, "lifetime_ps": 17, "percent_of_heat": 1.6}, {"branch": 2, "at": "q = (0, 0, 1/5)", "equivalent_wavevectors": 2, "frequency_cm-1": 10, "speed_km_per_s": 1.7, "lifetime_ps": 82, "percent_of_heat": 1.6}], "heat_capacity_weighted_anharmonic_linewidth_percent_of_frequency": 2.8, "cubic_forces_at_classical_thermal_displacements_percent_of_harmonic": 23, "four_phonon_percent_of_heat_carrying_phonons_scattering": 15, "tunnelling_percent_of_conductivity": 8}, "structure": {"cell": {"a": 4.27, "b": 15.812, "c": 11.096}, "sites": [["Cs", "4c", 0, 0.2564, 0.25], ["Gd", "4a", 0, 0, 0], ["Hg", "4c", 0, 0.5479, 0.25], ["Se", "4c", 0, 0.9395, 0.25], ["Se", "8f", 0, 0.3768, 0.5421]], "relaxed_in": "r²SCAN+rVV10", "starting_structure": "a measured one from the Crystallography Open Database"}, "ground_state": {"method": "r²SCAN+rVV10", "program": "dft", "energy_above_hull_meV_per_atom": 0, "magnetic_order": "antiferromagnetic"}, "notes_on_the_results": {"notes": ["The forces are those of the antiferromagnetic state that was calculated, at 0 K. Its spins then have less symmetry than the crystal, so the fit averages the force constants over their domains, and misses the harmonic forces by 0.6%. Heat that the spins carry is left out, and so is their scattering of phonons. That scattering would lower the lattice's part, above all where the spins are disordered. In our test at 300 K, MnF₂, MnO and MnTe, and NiO and Fe₂O₃ with a U, came out at 0.7 to 1.4 times their measured conductivities, but Cr₂O₃ at 3.4 times.", "The conductivity would be 19% higher without four-phonon scattering, and unchanged in the relaxation-time approximation.", "Our own correction for the longest sound waves, which phono3py's mesh samples poorly, gives 11% of the conductivity.", "The grains' walls are taken to scatter every phonon. The conductivity in grains includes 0.08 W/(m K) of tunnelling, which was calculated again with the walls' scattering added to the modes' widths. The values by axis within one grain include tunnelling.", "Tunnelling isn't calculated again for the mean values without four-phonon scattering and with one isotope of each element, but is held at 0.08 W/(m K).", "By the fitted force constants, the lowest optical mode at Γ is 34 cm⁻¹, moving the atoms mostly along b, with 67% of its kinetic energy on Hg, 17% on Cs and 16% on Se (11% on Se1); and the lowest mode of the waves that double the cell, at the zone-boundary point q = (1, 0, 0) ≡ (0, 1, 0), is 20 cm⁻¹, moving the atoms mostly along c, with 36% of its kinetic energy on Se (20% on Se2 and 16% on Se1), 33% on Hg and 31% on Gd. Under 40 cm⁻¹ the fit can be off by tens of cm⁻¹, and can hide a weak instability. A mode can be low because its atoms are heavy, so these shares needn't show which atom is held most loosely.", "A separate calculation of its harmonic spectrum, by frozen waves, found no imaginary mode at its own wavevectors."]}, "run_times": {"this_property": ["Drawing of randomly displaced supercells: 2 s on 4 vCPUs (AMD EPYC).", "r²SCAN+rVV10 single point, 62 runs (spin-polarised): from 53 s (72 atoms, 4 k-points) to 4.6 min (120 atoms, 2×2×2 k-mesh) on 16 vCPUs (AMD EPYC), summing to 1.9 h.", "PBEsol single point (24 atoms, 12 k-points, spin-polarised): 22 s on 4 vCPUs (AMD EPYC).", "PBEsol single point (24 atoms, 60 k-points, spin-polarised): 19 s on 16 vCPUs (AMD EPYC).", "PBEsol relaxation (24 atoms, 12 k-points, spin-polarised, 5 steps): 18 s on 16 vCPUs (AMD EPYC).", "PBEsol single point with band energies, 2 runs (24 atoms, 60 k-points, spin-polarised): 39 s (bands at 19 k-points) and 69 s (bands at 51 k-points) on 16 vCPUs (AMD EPYC).", "PBEsol DFPT permittivity and Born charges with their ground state (24 atoms, 36 k-points, further k-points of its own for the field's response, spin-polarised): 4.1 min on 16 vCPUs (AMD EPYC).", "phono3py and FourPhonon, phonon Boltzmann transport with three-phonon scattering and randomly sampled four-phonon processes, after a fit of force constants to given forces (12 atoms, 750 three-phonon q-points): 4.5 min on 16 vCPUs (AMD EPYC).", "Together these used 33 vCPU-hours."]}}